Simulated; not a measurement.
{"material": "amorphous Li₃₅Al₃₄Si₃₁ oxide", "family": "silicate glasses and oxynitrides", "design": {"base": "Al", "second": "Si", "second_percent": 31, "third": "Li", "third_percent": 35, "fourth": null, "fourth_percent": 0, "nitrogen": 0}, "nominal_atomic_percent": {"Al": 14.75, "Li": 15.18, "O": 56.62, "Si": 13.45}, "method": "One cell of this glass, which learned potentials quenched from the melt and DFT then relaxed. One cell's values scatter about the glass's. Springs kept the hot anions from pairing. So fast a quench leaves more disorder than a real glass has, and the composition may really crystallise or unmix. VASP then calculated the cells in r²SCAN+rVV10 at one k-point, without spin. A cell counts as relaxed if no force is over 0.15 eV/Å. A learned potential proposes how the ions follow a strain or a field, and directions in which it slides are pinned. That can leave one cell's modulus a fifth too high. The moduli are Voigt's averages, an upper bound. Neighbours are counted within 1.32 times the cation's usual distance to its three nearest anions, and their means are over the cations. The mean bond length averages each kind of bond's median. The formation energy is from the elements' crystals and molecules, whose runs had their own cutoff and k-meshes, with no correction. The electrons' responses are plain r²SCAN's. The spectrum is of independent electrons on a finer mesh, with the empty bands raised by HSE06's shift. Tauc's line is fitted where α is 30,000 to 200,000 per cm, and no gap is given where it ends well below the cells' lowest transitions. The index is at 633 nm, from ε∞ in a finite field, with that spectrum's dispersion.", "check_against_measurements": {"summary": "Against measurements on dense films and bulk glasses of oxides and oxynitrides, this method's mean error, and its root-mean-square error in a change, were: density 1% low and 5% (45 cases); Young's modulus 18% low and 21% (29 cases); index 1% high and 3% (34 cases); dielectric constant κ 3% low and 37% (76 cases); Tauc gap 13% low and 23% (31 cases, and 1 with no value). Over amorphous materials of all sorts, they were 1% high and 2% for 50 bond lengths, and 1% high and 13% for 53 coordination numbers. No formation energy or thermal conductivity was compared.", "properties": {"density": {"bar": "met", "least_change_taken_as_resolved": "12%"}, "Young's modulus": {"bar": "missed, with an error in a change of 21% (23% among films), against a bar of 11% and 64% for predicting no change", "least_change_taken_as_resolved": "26%"}, "refractive index": {"bar": "missed, with an error in a change of 4.1% among films, against a bar of 3.5% and 19% for predicting no change", "least_change_taken_as_resolved": "7%"}, "dielectric constant κ": {"bar": "missed, with an error in a change of 37% (45% among films), against a bar of 15% and 90% for predicting no change", "least_change_taken_as_resolved": "45%"}, "Tauc gap": {"bar": "missed, with an error in a change of 23%, against a bar of 9% and 39% for predicting no change", "least_change_taken_as_resolved": "26%"}, "mean bond length": {"bar": "missed, with an error in a change of 2.7% among films, against a bar of 2% and 22% for predicting no change", "least_change_taken_as_resolved": "4%"}, "mean coordination number": {"bar": "missed, with an error in a change of 13% (15% among films), against a bar of 10% and 69% for predicting no change", "least_change_taken_as_resolved": "17%"}}}, "atoms_in_the_cell": {"Al": 14, "Li": 16, "O": 57, "Si": 14}, "density_g_per_cm3": 2.641, "youngs_modulus_gpa": 97.616, "mean_coordination": 4.068, "mean_bond_length_angstrom": 1.822, "formation_energy_ev_per_atom": -2.917, "static_dielectric_constant": 7.587, "refractive_index": 1.596, "tauc_gap_ev": 6.104, "bulk_modulus_gpa": 57.678, "shear_modulus_gpa": 40.075, "electronic_dielectric_constant": 2.512, "hse06_gap_between_levels_at_gamma_ev": 5.578, "failures": [], "structure_from_the_learned_potential": {"cubic_cell_side_angstrom": 10.415, "positions_angstrom": {"Al": [[9.239, 8.492, 7.784], [4.129, 6.486, 5.335], [2.582, 0.381, 0.944], [8.169, 3.677, 8.801], [0.869, 4.711, 9.299], [1.826, 5.051, 4.245], [2.006, 6.986, 7.382], [6.936, 5.429, 6.54], [7.038, 6.341, 9.285], [2.721, 1.434, 6.351], [5.033, 8.135, 0.346], [3.461, 6.354, 2.397], [0.279, 2.427, 4.476], [7.512, 3.273, 1.588]], "Li": [[7.903, 4.593, 3.908], [4.694, 3.598, 5.127], [9.693, 6.505, 9.563], [9.793, 3.115, 0.281], [4.198, 5.547, 10.311], [2.124, 7.657, 10.187], [1.393, 2.228, 9.881], [5.629, 0.467, 5.836], [4.561, 6.91, 7.931], [1.795, 3.092, 1.842], [9.913, 8.671, 0.784], [0.002, 2.317, 7.517], [0.457, 7.63, 2.802], [0.471, 5.101, 1.837], [2.601, 9.17, 4.93], [6.491, 8.357, 6.543]], "O": [[1.698, 3.553, 8.222], [6.332, 4.093, 2.721], [8.867, 4.439, 2.109], [7.575, 0.123, 9.398], [1.091, 1.818, 5.931], [2.991, 0.334, 7.706], [1.808, 6.269, 2.944], [9.304, 0.15, 0.956], [8.485, 6.033, 5.997], [1.298, 6.386, 9.003], [3.697, 2.909, 6.651], [5.767, 0.289, 3.667], [10.003, 1.68, 9.288], [3.887, 4.741, 1.772], [3.263, 1.678, 10.327], [4.764, 7.003, 3.567], [1.238, 3.578, 3.568], [10.279, 1.098, 3.458], [8.208, 7.404, 8.627], [3.605, 7.303, 0.938], [5.603, 6.556, 6.333], [7.269, 1.426, 5.218], [7.89, 2.989, 10.358], [5.534, 1.658, 8.881], [1.071, 4.022, 0.445], [6.96, 4.92, 8.227], [9.643, 7.719, 4.454], [4.866, 9.661, 9.641], [7.405, 5.743, 0.426], [6.727, 3.95, 5.597], [7.644, 1.808, 2.515], [8.427, 9.078, 6.326], [3.239, 5.546, 7.343], [9.7, 6.831, 1.27], [6.829, 8.205, 4.521], [3.582, 0.583, 4.987], [0.691, 5.581, 5.467], [5.359, 2.809, 0.852], [7.505, 6.493, 2.909], [3.131, 8.12, 8.262], [4.153, 3.873, 9.131], [8.33, 9.953, 3.695], [2.345, 9.607, 10.12], [1.181, 1.347, 1.3], [5.922, 9.924, 7.318], [0.163, 7.56, 6.946], [3.55, 0.072, 2.339], [9.588, 4.664, 8.976], [0.777, 9.31, 2.135], [3.539, 5.003, 4.634], [5.453, 6.978, 9.516], [4.277, 2.503, 3.291], [9.896, 9.473, 9.054], [8.303, 2.65, 7.364], [2.797, 7.544, 5.76], [6.084, 8.356, 1.732], [9.163, 3.223, 4.924]], "Si": [[3.189, 3.983, 7.762], [6.273, 7.552, 3.11], [9.943, 6.63, 5.713], [3.269, 9.621, 8.795], [8.38, 8.746, 4.756], [4.573, 2.469, 9.882], [7.327, 0.819, 3.677], [6.101, 0.136, 8.751], [4.254, 0.865, 3.514], [7.906, 2.809, 5.827], [4.909, 3.595, 2.225], [8.41, 5.945, 1.638], [0.118, 0.356, 2.078], [9.193, 0.377, 9.735]]}}, "structure_relaxed_by_dft": {"cubic_cell_side_angstrom": 10.41, "positions_angstrom": {"Al": [[9.239, 8.492, 7.778], [4.126, 6.482, 5.334], [2.564, 0.376, 0.942], [8.165, 3.671, 8.801], [0.865, 4.71, 9.294], [1.833, 5.039, 4.245], [2.003, 6.984, 7.372], [6.931, 5.419, 6.54], [7.022, 6.342, 9.278], [2.722, 1.433, 6.347], [5.028, 8.145, 0.351], [3.454, 6.37, 2.395], [0.278, 2.423, 4.486], [7.513, 3.278, 1.598]], "Li": [[7.91, 4.613, 3.922], [4.709, 3.594, 5.129], [9.679, 6.506, 9.545], [9.808, 3.078, 0.311], [4.183, 5.551, 10.301], [2.118, 7.653, 10.171], [1.412, 2.223, 9.855], [5.622, 0.435, 5.807], [4.552, 6.904, 7.923], [1.791, 3.081, 1.851], [9.932, 8.667, 0.753], [0.012, 2.326, 7.515], [0.457, 7.624, 2.802], [0.481, 5.121, 1.832], [2.586, 9.169, 4.904], [6.506, 8.333, 6.555]], "O": [[1.696, 3.548, 8.223], [6.337, 4.098, 2.731], [8.863, 4.447, 2.116], [7.565, 0.107, 9.401], [1.085, 1.804, 5.935], [2.991, 0.342, 7.701], [1.804, 6.256, 2.944], [9.285, 0.149, 0.968], [8.476, 6.019, 5.984], [1.297, 6.38, 8.989], [3.695, 2.903, 6.647], [5.762, 0.293, 3.657], [9.998, 1.664, 9.281], [3.902, 4.766, 1.767], [3.269, 1.673, 10.332], [4.758, 7.007, 3.569], [1.247, 3.561, 3.578], [10.276, 1.093, 3.469], [8.183, 7.398, 8.588], [3.598, 7.32, 0.94], [5.602, 6.545, 6.326], [7.274, 1.407, 5.218], [7.893, 2.993, 10.362], [5.537, 1.657, 8.876], [1.078, 4.023, 0.445], [6.955, 4.914, 8.229], [9.64, 7.707, 4.451], [4.856, 9.661, 9.635], [7.404, 5.765, 0.426], [6.72, 3.939, 5.6], [7.645, 1.813, 2.513], [8.447, 9.095, 6.32], [3.237, 5.545, 7.334], [9.707, 6.833, 1.274], [6.821, 8.213, 4.532], [3.579, 0.593, 4.979], [0.694, 5.568, 5.464], [5.364, 2.823, 0.852], [7.503, 6.503, 2.916], [3.125, 8.117, 8.254], [4.154, 3.873, 9.125], [8.328, 9.939, 3.677], [2.332, 9.607, 10.106], [1.164, 1.35, 1.291], [5.911, 9.905, 7.314], [0.162, 7.552, 6.946], [3.538, 0.069, 2.334], [9.582, 4.663, 8.958], [0.788, 9.312, 2.13], [3.544, 4.997, 4.632], [5.441, 6.984, 9.516], [4.27, 2.505, 3.275], [9.882, 9.438, 9.083], [8.286, 2.638, 7.37], [2.793, 7.541, 5.753], [6.081, 8.365, 1.735], [9.157, 3.215, 4.924]], "Si": [[3.188, 3.982, 7.756], [6.267, 7.561, 3.118], [9.939, 6.617, 5.712], [3.264, 9.619, 8.785], [8.382, 8.744, 4.753], [4.576, 2.469, 9.879], [7.327, 0.815, 3.668], [6.093, 0.13, 8.746], [4.247, 0.867, 3.503], [7.898, 2.796, 5.827], [4.911, 3.61, 2.224], [8.408, 5.955, 1.643], [0.109, 0.359, 2.082], [9.18, 0.368, 9.741]]}}, "run_times": ["melt and quench on the learned potential PET-MAD-S 1.6 (with VASP's single points, to correct its pressure), 6 runs (99 to 102 atoms): 5,829 to 6,080 s each on 4 vCPUs (Intel Xeon).", "r²SCAN+rVV10 relaxation in VASP, 6 runs (99 to 102 atoms): 238 to 414 s each on 16 vCPUs (AMD EPYC).", "r²SCAN response to a field in VASP, 4 runs (99 to 102 atoms): 467 to 572 s each on 16 vCPUs (AMD EPYC, Intel Xeon).", "r²SCAN+rVV10 force constants in VASP, 4 runs (99 to 102 atoms): 335 to 556 s each on 16 vCPUs (AMD EPYC, Intel Xeon).", "r²SCAN+rVV10 elastic constants in VASP, 6 runs (99 to 102 atoms): 578 to 1,043 s each on 16 vCPUs (AMD EPYC, Intel Xeon).", "HSE06 levels in VASP, 4 runs (99 to 102 atoms): 109 to 127 s each on 16 vCPUs (AMD EPYC).", "r²SCAN optical spectrum in VASP, 4 runs (99 to 102 atoms): 316 to 548 s each on 16 vCPUs (AMD EPYC, Intel Xeon)."]}